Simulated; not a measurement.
{"title": "Infrared bands of the groups that end Ge(100)-(2×1), with one Cl on each dimer atom", "sort": "a face's ending", "surface": "Ge(100)-(2×1), with one Cl on each dimer atom", "series": [{"series": "faces that are ended with Cl", "what_changes": "the surface", "here": "Ge(100)-(2×1), with one Cl on each dimer atom"}], "method": {"structures": "The slab was cut from the bulk crystal, with 7 atomic layers and an H-capped back. The lowest 2 layers and their H are held. r²SCAN+rVV10 in our DFT code relaxed the slab. The periodic cell is 11.31 by 11.31 Å at 90°, with about 10 Å of vacuum along z. For this record each method relaxed all but the 32 held atoms again, in that same cell, by our quasi-Newton optimiser on VASP's forces, to 0.015 eV/Å unless a doubt says otherwise.", "dft": "Plane-wave PAW DFT in VASP 6.6.1, with a cutoff of 520 eV, a 2×2 mesh of k-points shifted from Γ by 0.5 and 0.5 of a step, Gaussian smearing of 0.01 eV, a dipole correction, and no spin unless a note says so. The slab's Ge has no semicore shells, but for some or all of the atoms that move. A value is r²SCAN+rVV10's unless it names another method.", "vibrations": "Each method's force constants are from central differences of its forces, at ±0.03 Å, or ±0.015 Å for an H on C, N, O, F or another H. Only the atoms whose positions are listed move: the top's ending groups, and usually the atoms that hold them. The others are held in place, and atoms that a translation of the slab relates share their constants.", "bands": "A band gathers nearby modes with one assignment, and gives their summed intensity and their mean wavenumber, weighted by the intensities of r²SCAN+rVV10's modes. Another method's modes, and those with every moving H replaced by D, are matched by overlap, and left out where that is poor. Modes under 300 cm⁻¹ aren't given, nor the slab's own, nor most that are dark because like groups move out of phase. A band's coupling is the kinetic energy that the held neighbours would have as free masses, as a share of its own. It's stated from 4%, where the band is less sure, and the band is left out from 8%, or from 30% for a ligand's own motion. Some that are given still lie among the slab's own phonons, and would mix with them.", "assignments": "Our code makes the assignments, by each bond's share of the potential energy and the bends' kinetic energies. Shares are rough for bends, and for bonds in a ring or a bridge, so a name with a share under half is unsure too. “On” lists a group's bonded neighbours, and a dash says nothing of a bond's order. A force constant is the Cartesian one between the bond's two atoms, along the bond, and not a valence one.", "intensities": "An intensity is the usual double-harmonic one, per mole of cells, for only the named directions of the field. The normal one is from the slope of the whole cell's dipole, so it includes the slab's screening, and is that for a field in the vacuum. That slope is found from the forces in fields of ±0.1 V/Å. The in-plane one sums both directions, from PBEsol's Born charges by perturbation theory, with no dipole correction. These are rough on so few k-points, and what their sum misses zero by is taken off the slab's own heavy atoms. "}, "known_errors": ["Against 31 measured bands of groups on semiconductors, r²SCAN+rVV10's wavenumbers (with anharmonicity for stretches of H, and otherwise harmonic) are a median 0.6% off, or 12 cm⁻¹, with 12 too high. 30 are within 6%, and the worst is 7% off. Of 23 differences of 20 cm⁻¹ or more between like bands, 23 have the right sign, and their median error is 30%. That passed our marks, which were a median of 2.5%, nine in ten within 6%, four signs in five, and differences to 50%.", "Intensities weren't checked on surfaces. In 21 measured bands of 8 small gases, r²SCAN+rVV10's are a median 18% off, and lie between 0.7 and 1.6 times the measured ones, which are themselves unsure by 10 to 20%.", "On 10 structures, letting one more shell of atoms move moved the bands above 1200 cm⁻¹ by a median of under 0.1% (at most 0.9%), and moved or split the lower ones by a median 0.7% (at most 7.4%). The former's intensities of over 10 km/mol changed by a median of under 1% (at most 87%).", "On 10 structures, a cutoff of 800 eV with finer grids (or on a metal a finer k-mesh and semicore shells) moved the bands above 1200 cm⁻¹ by a median 0.4% (at most 0.9%), and moved or split the lower ones by a median 0.2% (at most 2.1%). The former's intensities of over 10 km/mol changed by a median 3% (at most 25%).", "Wavenumbers are unscaled, and are for this one structure at rest, with its periodic images moving in phase. Overtones, Fermi resonances, line widths, temperature, other conformers and sites, and coupling to groups that are held are all left out."], "on_this_surface": {"moving_atoms": "Ge₈Cl₈", "modes_given": "8 of 48", "bands": [{"assignment": "Ge–Cl stretch of Cl on Ge", "at": "Cl73 Cl74 Cl75 Cl76 Cl77 Cl78 Cl79 Cl80", "modes": 8, "harmonic_per_cm": {"r²SCAN+rVV10": 417, "rev-vdW-DF2": 395, "PBEsol": 407}, "range_per_cm": [399, 437], "by_field_per_cm": {"normal": 437, "in_plane": 408}, "normal_intensity_km_per_mol": {"r²SCAN+rVV10": 63, "rev-vdW-DF2": 56, "PBEsol": 57}, "in_plane_intensity_km_per_mol": {"PBEsol": 150}, "bond_Å": {"r²SCAN+rVV10": 2.152, "rev-vdW-DF2": 2.171, "PBEsol": 2.153}, "force_constant_eV_per_Å2": 13.6}], "agreement": "rev-vdW-DF2's wavenumbers lie a mean 5.3% below r²SCAN+rVV10's. PBEsol's wavenumbers lie a mean 2.4% below r²SCAN+rVV10's.", "positions_Å": "Ge49 6.18 5.13 14.04; Ge50 9.01 7.96 14.04; Ge51 5.13 0.52 14.04; Ge52 7.96 3.35 14.04; Ge53 10.79 6.18 14.04; Ge54 2.31 -2.31 14.04; Ge55 0.52 -0.52 14.04; Ge56 3.35 2.31 14.04; Cl73 5.66 5.66 16.06; Cl74 8.48 8.49 16.06; Cl75 5.66 0.00 16.06; Cl76 8.49 2.83 16.06; Cl77 11.32 5.66 16.06; Cl78 2.83 -2.83 16.06; Cl79 0.00 0.00 16.06; Cl80 2.82 2.83 16.06"}, "run_times": ["r²SCAN+rVV10 relaxation in VASP, after a rough warm-up in PBEsol (80 atoms): 2,329 s on 32 vCPUs (AMD EPYC).", "r²SCAN+rVV10 force constants and dipole derivatives by finite differences in VASP, after a rough warm-up in PBEsol, 2 runs (80 atoms): 3,601 to 3,683 s each on 32 vCPUs (AMD EPYC).", "r²SCAN+rVV10 forces in two fields along the normal in VASP, after a rough warm-up in PBEsol (80 atoms): 799 s on 32 vCPUs (AMD EPYC).", "rev-vdW-DF2 relaxation in VASP, after a rough warm-up in PBEsol (80 atoms): 1,142 s on 16 vCPUs (AMD EPYC).", "rev-vdW-DF2 force constants and dipole derivatives by finite differences in VASP, after a rough warm-up in PBEsol, 2 runs (80 atoms): 2,683 to 3,591 s each on 16 vCPUs (AMD EPYC, Intel Xeon).", "rev-vdW-DF2 forces in two fields along the normal in VASP, after a rough warm-up in PBEsol (80 atoms): 905 s on 16 vCPUs (AMD EPYC).", "PBEsol relaxation in VASP, after a rough warm-up in PBEsol (80 atoms): 595 s on 16 vCPUs (Intel Xeon).", "PBEsol force constants and dipole derivatives by finite differences in VASP, after a rough warm-up in PBEsol, 2 runs (80 atoms): 2,684 to 3,125 s each on 16 vCPUs (AMD EPYC).", "PBEsol Born charges by perturbation theory in VASP, after a rough warm-up in PBEsol (80 atoms): 4,391 s on 16 vCPUs (AMD EPYC).", "PBEsol forces in two fields along the normal in VASP, after a rough warm-up in PBEsol (80 atoms): 742 s on 16 vCPUs (Intel Xeon)."]}